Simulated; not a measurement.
{"material": "amorphous La₅₅Zr₂₃Lu₂₂ oxynitride with 47% N", "family": "amorphous high-κ oxides", "design": {"base": "La", "second": "Lu", "second_percent": 22, "third": "Zr", "third_percent": 23, "fourth": null, "fourth_percent": 0, "nitrogen": 47}, "nominal_atomic_percent": {"La": 23.83, "Lu": 9.53, "N": 26.63, "O": 30.03, "Zr": 9.97}, "method": "The learned potential PET-MAD-S 1.6 cooled 6 melts of about 98 atoms (starting temperature 4100 to 4500 K) at 91 to 99 K/ps, with its pressure corrected to DFT's, to 45% of their starting temperature, and then to 300 K in a few ps. r²SCAN+rVV10 then relaxed each glass's atoms and volume at 0 K. Springs kept the hot anions from pairing. So fast a quench leaves more disorder than a real glass has, and the composition may really crystallise or unmix. VASP then calculated the cells in r²SCAN+rVV10 at one k-point, without spin. A cell counts as relaxed if no force is over 0.15 eV/Å. A learned potential proposes how the ions follow a strain or a field, and directions in which it slides are pinned. That can leave one cell's modulus a fifth too high. The moduli are Voigt's averages, an upper bound. Neighbours are counted within 1.32 times the cation's usual distance to its three nearest anions, and their means are over the cations. The mean bond length averages each kind of bond's median. The formation energy is from the elements' crystals and molecules, whose runs had their own cutoff and k-meshes, with no correction. The electrons' responses are plain r²SCAN's. The spectrum is of independent electrons on a finer mesh, with the empty bands raised by HSE06's shift. Tauc's line is fitted where α is 30,000 to 200,000 per cm, and no gap is given where it ends well below the cells' lowest transitions. The index is at 633 nm, from ε∞ in a finite field, with that spectrum's dispersion.", "check_against_measurements": {"summary": "Against measurements on dense films and bulk glasses of oxides and oxynitrides, this method's mean error, and its root-mean-square error in a change, were: density 1% low and 5% (45 cases); Young's modulus 18% low and 21% (29 cases); index 1% high and 3% (34 cases); dielectric constant κ 3% low and 37% (76 cases); Tauc gap 13% low and 23% (31 cases, and 1 with no value). Over amorphous materials of all sorts, they were 1% high and 2% for 50 bond lengths, and 1% high and 13% for 53 coordination numbers. No formation energy or thermal conductivity was compared.", "properties": {"density": {"bar": "met", "least_change_taken_as_resolved": "12%"}, "Young's modulus": {"bar": "missed, with an error in a change of 21% (23% among films), against a bar of 11% and 64% for predicting no change", "least_change_taken_as_resolved": "26%"}, "refractive index": {"bar": "missed, with an error in a change of 4.1% among films, against a bar of 3.5% and 19% for predicting no change", "least_change_taken_as_resolved": "7%"}, "dielectric constant κ": {"bar": "missed, with an error in a change of 37% (45% among films), against a bar of 15% and 90% for predicting no change", "least_change_taken_as_resolved": "57%"}, "Tauc gap": {"bar": "missed, with an error in a change of 23%, against a bar of 9% and 39% for predicting no change", "least_change_taken_as_resolved": "26%"}, "mean bond length": {"bar": "missed, with an error in a change of 2.7% among films, against a bar of 2% and 22% for predicting no change", "least_change_taken_as_resolved": "4%"}, "mean coordination number": {"bar": "missed, with an error in a change of 13% (15% among films), against a bar of 10% and 69% for predicting no change", "least_change_taken_as_resolved": "17%"}}}, "known_limit": "In the comparison with measurements, five of nine films with much La or Zr had a calculated κ of 1.6 to 1.8 times the measured one, though two of LaLuO₃ had a third too little. So a rise in κ that comes from adding either may not be real.", "density_g_per_cm3": {"mean": 6.588, "standard_error": 0.019, "cells": 6}, "youngs_modulus_gpa": {"mean": 85.089, "standard_error": 4.023, "cells": 5}, "refractive_index": {"mean": 2.433, "standard_error": 0.008, "cells": 4}, "static_dielectric_constant": {"mean": 24.659, "standard_error": 0.458, "cells": 4}, "tauc_gap_ev": {"mean": 2.853, "standard_error": 0.061, "cells": 4}, "mean_coordination": {"mean": 5.524, "standard_error": 0.057, "cells": 6}, "mean_bond_length_angstrom": {"mean": 2.363, "standard_error": 0.004, "cells": 6}, "formation_energy_ev_per_atom": {"mean": -2.615, "standard_error": 0.008, "cells": 6}, "reuss_lower_bound_on_youngs_modulus_gpa": 72.047, "neighbours": {"La": {"N": {"number": 2.607, "median_distance_angstrom": 2.521}, "O": {"number": 3.257, "median_distance_angstrom": 2.467}}, "Lu": {"N": {"number": 2.5, "median_distance_angstrom": 2.273}, "O": {"number": 2.893, "median_distance_angstrom": 2.237}}, "N": {"La": {"number": 2.34, "median_distance_angstrom": 2.521}, "Lu": {"number": 0.897, "median_distance_angstrom": 2.273}, "Zr": {"number": 1.147, "median_distance_angstrom": 2.103}}, "O": {"La": {"number": 2.591, "median_distance_angstrom": 2.467}, "Lu": {"number": 0.92, "median_distance_angstrom": 2.237}, "Zr": {"number": 0.574, "median_distance_angstrom": 2.119}}, "Zr": {"N": {"number": 3.086, "median_distance_angstrom": 2.103}, "O": {"number": 1.741, "median_distance_angstrom": 2.119}}}, "spectrum": {"note": "Near and below the gap it includes the defect states that so fast a quench leaves.", "photon_energy_ev": [1.9, 2.4, 2.9, 3.4, 3.9, 4.4, 4.9, 5.4, 5.9], "epsilon_2": [0.0, 0.001, 0.075, 0.737, 2.069, 3.556, 4.699, 5.48, 5.692]}, "notes_on_the_results": {"remarks": ["Cell 4 gave no elastic constants. The electrons didn't reach self-consistency.", "HSE06's highest filled and lowest empty levels at Γ, which may be a defect's, lie 3.03, 2.72, 2.84, 2.43 eV apart in the cells. It puts the six levels on each side of the gap 0.76 eV further apart, on average, than r²SCAN does.", "Tauc's line is fitted to the cells' mean r²SCAN spectrum of independent electrons, raised by that much, where α is 30,000 to 200,000 cm⁻¹. α first reaches 10,000 cm⁻¹ at 3.05 eV and 100,000 cm⁻¹ at 3.75 eV.", "The cells' own indices are 2.445, 2.424, 2.417, 2.446, and those cells' mean density is 6.596 g/cm³."]}, "run_times": ["melt and quench on the learned potential PET-MAD-S 1.6 (with VASP's single points, to correct its pressure), 6 runs (97 to 99 atoms): 6,484 to 8,503 s each on 4 vCPUs (AMD EPYC).", "r²SCAN+rVV10 relaxation in VASP, 6 runs (97 to 99 atoms): 2,915 to 13,914 s each on 16 vCPUs (AMD EPYC, Intel Xeon).", "r²SCAN response to a field in VASP, 4 runs (97 to 99 atoms): 4,102 to 8,169 s each on 16 vCPUs (AMD EPYC, Intel Xeon).", "r²SCAN+rVV10 force constants in VASP, 4 runs (97 to 99 atoms): 1,407 to 3,096 s each on 16 vCPUs (AMD EPYC, Intel Xeon).", "r²SCAN+rVV10 elastic constants in VASP, 5 runs (97 to 99 atoms): 2,084 to 4,466 s each on 16 vCPUs (AMD EPYC, Intel Xeon).", "HSE06 levels in VASP, 4 runs (97 to 99 atoms): 460 to 1,091 s each on 16 vCPUs (AMD EPYC, Intel Xeon).", "r²SCAN optical spectrum in VASP, 4 runs (97 to 99 atoms): 1,344 to 3,423 s each on 16 vCPUs (AMD EPYC).", "r²SCAN+rVV10 elastic constants in VASP, with no result: 7,730 s on 16 vCPUs (AMD EPYC)."]}